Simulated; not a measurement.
{"formula": "CaMgSi2", "space_group": "Pnma", "property": "orbital make-up of the electronic states", "method": {"name": "r²SCAN, with Löwdin's projections of the states", "program": "our DFT code", "known_error": "In our tests on 61 crystals, our DFT code and VASP agreed within 0.05 eV on a centre and 1 point on a share nine times in ten, but another choice of orbitals often changes a share by 10 to 60% of itself, and typically moves a centre by 0.1 eV, or by 0.3 for an early metal's d and 0.7 for a metal's p."}, "notes": ["Our DFT code projects the states on free atoms' orbitals, made orthogonal by Löwdin's method, and our own script averages over energy, so counts and shares are approximate.", "A shell's centre is the mean energy of the middle 80% of its filled states, over all its element's atoms, and its marks are the means around their 10% and 90% points. Its count includes its share of the bonds, so a formally empty shell has one too.", "Energies are from the Fermi level, and states are counted down to −17 eV. A shell may have gaps between its marks, so its centre is a mean and needn't be a level. Weight in a distant band can pull a mark far out, and the centre too.", "Densities of states are of both spins, and are converged to about 5%, except beside narrow peaks and in dips. Those at the Fermi level are averaged over about 0.1 eV, so beside a steep edge they take in its tail.", "The rest of the states lies in shells that aren't named, such as most elements' outer s, or in no orbital, as between the atoms. Most metals' empty p shells aren't projected on, so their neighbours' counts and shares take in part of that weight.", "The empty d shell of Ca is projected on for the shares, and not for the counts.", "The d shell of Ca is wide enough to take in part of the neighbours' states, so its weight at the Fermi level can be too high."], "values": {"filled_shells": {"Si 3p": {"electrons_per_atom": 3.7, "centre_eV": -3.34, "lower_mark_eV": -7.0, "upper_mark_eV": -1.2}}, "states_at_the_fermi_level_per_eV_per_atom": 0.12, "mean_states_per_eV_per_atom_in_ranges_from_the_fermi_level": {"−1.5 to 0 eV": 0.25, "−0.3 to 0 eV": 0.13, "0 to 0.3 eV": 0.21, "0 to 1.5 eV": 0.39}, "shares_at_the_fermi_level_percent": {"Si 3p": 53, "Ca 3d": 26, "the rest": 21}, "states_at_the_fermi_level_per_eV_per_atom_of_its_element": {"Ca 3d": 0.12, "Si 3p": 0.13}}, "structure": {"cell": {"a": 13.898, "b": 4.342, "c": 11.227}, "sites": [["Ca", "4c", 0.0615, 0.25, 0.2369], ["Ca", "4c", 0.3059, 0.25, 0.4721], ["Mg", "4c", 0.0598, 0.25, 0.5569], ["Mg", "4c", 0.3066, 0.25, 0.1762], ["Si", "4c", 0.0345, 0.25, 0.9752], ["Si", "4c", 0.105, 0.25, 0.7871], ["Si", "4c", 0.2799, 0.25, 0.7687], ["Si", "4c", 0.3655, 0.25, 0.9499]], "relaxed_in": "r²SCAN", "starting_structure": "a calculated one from the Alexandria database"}, "ground_state": {"method": "r²SCAN", "program": "our DFT code", "energy_above_hull_meV_per_atom": 15, "magnetic_order": "none"}, "notes_on_the_results": {"notes": ["Within 1.5 eV of the Fermi level the density of states, per eV and atom and averaged over about 0.1 eV, is highest (0.52) at the upper end of that range. Within 1.5 eV of the Fermi level it is lowest (0.12) at −0.10 eV."]}, "run_times": {"this_property": ["Our DFT code, r²SCAN single point with density of states, 2 runs (32 atoms, 96 k-points, 450-point k-mesh for the density of states): 1.7 to 2.0 min each on 16 vCPUs (Intel Xeon).", "Of these, the runs added for the analysis of the shells (methods run: r²SCAN) used 32 vCPU-minutes.", "Of these, the runs added for the analysis of the Fermi level (methods run: r²SCAN) used 27 vCPU-minutes.", "A calculation may also rest on runs that weren't added for it."]}}